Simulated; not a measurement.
{"formula": "Ca2SnO4", "space_group": "P4_2/ncm", "property": "spin–orbit splittings at the band edges", "method": {"name": "r²SCAN with spin–orbit coupling", "program": "dft", "known_error": "In our tests on 11 semiconductors with no atom heavier than tellurium, r²SCAN's split-off energies were typically 5% under the measured ones (in Carrier and Wei, arXiv:cond-mat/0403409), while its gaps are usually too narrow, and its spin splittings have had only one test against measurement (Sakano et al., arXiv:1205.3005)."}, "notes": ["The bands, and so the gap, were made self-consistent with spin–orbit coupling, with no atom moved.", "The crystal has an inversion, which with time reversal keeps every level twofold, so no band's spins are split.", "Coordinates of k are in the reciprocal axes of the conventional cell.", "The remaining notes are on the crystal's structure and ground state.", "The gap in r²SCAN is typically 20 to 30% too narrow, by our tests."], "structure": {"origin_choice": 2, "cell": {"a": 5.722, "c": 11.599}, "sites": [["Ca", "8i", 0.0247, 0.0247, 0.1494], ["Sn", "4c", 0, 0, 0.5], ["O", "4a", 0.75, 0.25, 0], ["O", "4e", 0.25, 0.25, 0.4542], ["O", "8i", 0.0641, 0.0641, 0.6698]], "relaxed_in": "r²SCAN", "starting_structure": "a guess, made by putting other elements into another crystal's structure, and relaxing or resizing it with learned potentials"}, "values": {"r²SCAN_gap_without_the_coupling_eV": 3.8, "r²SCAN_gap_with_the_coupling_eV": 3.8, "valence_top_at": "near k = (0.35, 0.35, 0)", "conduction_bottom_at": "Γ", "valence_spin_splitting_meV": 0, "valence_spin_splitting_coefficient_α_eV_Å": 0, "conduction_spin_splitting_meV": 0, "conduction_spin_splitting_coefficient_α_eV_Å": 0}, "measured": ["Measured on Ca2SnO4 (Pbam): band gap 5.05 eV."], "ground_state": {"method": "r²SCAN", "program": "dft", "energy_above_hull_meV_per_atom": 74, "magnetic_order": "none"}, "notes_on_the_results": {"notes": ["Without the coupling, neither edge is a threefold level that lies clear of the other bands, so no split-off energy is given.", "The remaining notes are on the crystal's structure and ground state.", "The crystal lies 74 meV per atom above another structure of this formula, a measured one (COD 1529022) in space group Pbam."]}, "run_times": {"this_property": ["r²SCAN+SOC single point with band energies (28 atoms, 32 k-points, with a search for the band edges over many further k-points): 23 s on 16 vCPUs (AMD EPYC)."]}}